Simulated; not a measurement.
{"material": "amorphous SiO₂/largely crystalline HfO₂ with an oxide layer of 75% V and 25% Sr", "family": "dipole layers between amorphous silica and largely crystalline hafnia", "design": {"dopant": "V", "codopant": "Sr", "share": 25}, "added_cations_1e14_per_cm2": {"Sr": 1.81, "V": 5.44}, "method": "Learned potentials made this structure. NEP89 quenched the two films, and PET-MAD relaxed them, and then, with every mass set to 25 u, melted the middle of the stack at 5000 K, held it at 3200 K for 4.5 ps, cooled it to 1400 K in 9 ps and then to 100 K, and relaxed it. r²SCAN at 500 eV (PAW, Γ point, dipole correction) then relaxed it for up to 12 steps, towards 0.12 eV/Å. Atoms tagged 0 stayed where the potentials put them, and those tagged 2 moved as one body. The undoped stacks' and crystalline oxides' values were calculated beforehand in the DFT code, with the same PAW files. A threshold shift is the vacuum step of a blank, which is the same stack with a layer of HfO₂, less this stack's.", "check_against_measurements": "This method missed its check: for six elements, differences between mean shifts were 0.32 V off, where 0.25 was allowed and predicting no change gives 0.44. That supports a large change's direction, and not its size. The other quantities are unchecked. Measured with Sr alone, in other stacks: the most negative of five caps of unknown dose (Kirsch et al., Applied Physics Letters, 2008), whose shifts were 0.25 to 0.6 V in size (Sivasubramani et al., VLSI Symposium 2007). No measured shift was compared for V.", "limits": "There is no silicon channel, gate metal or fixed charge, and the layer was put at the interface by hand. The potentials have no explicit long-range electrostatics. PET-MAD's energies favour large dipoles more than r²SCAN's do, so it probably exaggerates differences between layers. The slab's free faces can set its gap. The melt's height is fixed by an assumed volume for each oxide, which the added thickness mostly repeats.", "note": "This is one small glass. Its step scatters from glass to glass by 0.6 to 1.2 V, depending on the layer, so only the mean of many is a prediction. A state's shares are as the DFT code divides it among the atoms, and another division would give other shares.", "zero_of_the_shifts": "The blank only adds HfO₂ to HfO₂, which should shift nothing, yet its vacuum step lies 0.26 ± 0.05 V from that of the stack with no layer, for an unknown cause. So the zero of these shifts is unsure by about that much, and those from the blank were mostly more negative than the measured ones.", "threshold_shift_of_all_cells_V": {"mean": -0.378, "standard_error": 0.071, "cells": 126, "mean_from_the_stack_with_no_layer": -0.111}, "r2SCAN": {"vacuum_step_hafnia_less_silica_eV": -1.07, "slab_gap_eV": 2.064, "highest_filled_state_shares": {"O": 0.94, "Si": 0.05, "Hf": 0.0, "Sr": 0.01, "V": 0.0}, "lowest_empty_state_shares": {"O": 0.26, "Si": 0.0, "Hf": 0.04, "Sr": 0.0, "V": 0.7}, "threshold_shift_V": 0.154, "largest_force_left_eV_per_angstrom": 0.113, "dopants": {"Sr": {"effective_coordination_number": 5.59, "oxygen_bond_angstrom": 2.577, "share_of_its_oxygens_on_Si": 0.08, "share_of_its_oxygens_on_Hf": 0.5}, "V": {"effective_coordination_number": 3.77, "oxygen_bond_angstrom": 1.714, "share_of_its_oxygens_on_Si": 0.17, "share_of_its_oxygens_on_Hf": 0.57}}, "Si_O_Si_bridges": 45, "oxygens_on_one_Si": 6, "O_O_bonds": 0}, "structure_from_the_learned_potentials": {"cell_angstrom": [10.5, 10.5, 30.0], "elements": "O O O O O O O O O O Si O O Si O Si O Si Si Si O O Si O Si Si O O O O O O O O O Si Si Si Si O O O O Si Si Si Si O O O O O O Si O Si Si Si O Si Si O O O Si O O O O O O O O O Hf O O Hf O O O O Hf Hf O Hf Hf O O O O O O O Hf Hf Hf O O O Hf O O O O Hf O O O O O Hf Hf O O O O Hf O O O Hf Hf O O Hf Hf O O O Hf O Hf O O Hf Hf O Hf O Hf O O O Sr V O O O O O O O V V O O O V V O O Sr O O O O V O", "tags": "1111110101100110011011001100011111101000000011001010110101000101010000002122121222221111211211111221122111122212122222112121221122222111112122111111111111111111111111111", "positions_angstrom": [[9.965, 0.327, 16.782], [4.103, 6.668, 12.69], [9.57, 10.231, 11.056], [8.28, 2.122, 18.342], [10.073, 4.855, 10.974], [2.042, 5.055, 11.876], [4.453, 9.65, 6.829], [0.683, 1.738, 15.143], [8.537, 1.467, 6.38], [8.484, 6.855, 10.928], [3.625, 5.38, 11.803], [7.376, 3.233, 5.067], [0.946, 4.693, 7.069], [3.943, 2.485, 12.274], [5.745, 10.489, 10.567], [6.876, 3.673, 8.991], [5.668, 2.308, 6.592], [5.85, 0.075, 12.174], [1.725, 2.006, 10.282], [7.638, 4.477, 6.108], [7.585, 4.62, 10.063], [6.956, 2.118, 9.503], [7.037, 1.801, 5.852], [3.736, 7.984, 8.888], [0.661, 4.201, 11.914], [10.386, 10.298, 9.64], [4.227, 7.091, 6.481], [0.634, 2.072, 6.661], [2.06, 8.692, 6.962], [8.903, 8.482, 12.891], [4.426, 4.037, 12.3], [3.948, 5.714, 10.254], [7.408, 0.159, 12.575], [0.776, 2.656, 11.422], [1.343, 0.458, 10.013], [10.15, 5.696, 7.093], [8.31, 7.0, 12.566], [1.544, 3.213, 7.398], [5.978, 0.838, 9.24], [6.539, 0.26, 5.476], [0.088, 8.867, 8.795], [5.784, 6.479, 8.458], [7.687, 3.846, 7.606], [4.573, 2.698, 7.718], [5.355, 7.686, 12.37], [4.753, 6.953, 9.596], [0.469, 8.68, 7.213], [9.09, 5.178, 5.968], [5.553, 7.696, 10.762], [5.279, 3.87, 8.633], [5.134, 9.246, 12.799], [10.352, 9.984, 6.437], [3.234, 2.123, 10.869], [8.908, 10.039, 12.56], [9.738, 0.863, 8.567], [9.733, 0.926, 15.309], [5.798, 6.813, 6.85], [8.925, 5.554, 10.09], [4.536, 1.378, 8.674], [9.944, 0.983, 6.967], [3.575, 8.362, 7.299], [6.71, 7.108, 13.0], [6.461, 5.6, 6.022], [2.744, 2.394, 13.39], [6.073, 9.755, 6.692], [5.104, 1.444, 12.623], [9.519, 5.755, 8.586], [6.605, 8.215, 6.54], [3.15, 3.108, 7.058], [6.627, 10.364, 8.108], [1.504, 2.949, 8.986], [10.481, 7.232, 6.696], [4.671, 1.287, 23.115], [2.413, 7.514, 17.576], [1.168, 8.008, 24.505], [1.166, 9.262, 22.922], [6.382, 7.867, 21.088], [6.417, 5.424, 23.404], [4.786, 2.346, 19.618], [1.171, 6.537, 23.117], [6.417, 4.049, 24.875], [8.165, 9.264, 22.922], [9.918, 5.425, 23.405], [4.67, 2.756, 24.506], [8.132, 7.381, 19.308], [0.916, 3.543, 20.859], [1.379, 3.429, 17.667], [6.317, 5.097, 21.374], [8.168, 6.54, 23.115], [8.461, 1.949, 15.442], [1.21, 6.965, 19.76], [1.171, 4.011, 22.925], [4.973, 7.625, 18.848], [6.437, 10.467, 21.228], [10.079, 0.3, 18.807], [1.173, 8.789, 20.788], [2.978, 1.116, 19.65], [2.92, 1.609, 24.932], [2.918, 4.05, 24.883], [2.732, 2.635, 20.987], [6.469, 1.103, 19.397], [9.913, 1.61, 24.932], [2.92, 6.86, 24.933], [8.086, 10.269, 19.226], [9.989, 10.281, 21.043], [6.498, 6.336, 19.788], [9.547, 2.633, 20.944], [6.418, 9.3, 24.88], [8.169, 1.292, 23.106], [4.668, 6.539, 23.113], [3.151, 7.902, 20.762], [9.916, 0.174, 23.406], [4.512, 3.9, 20.822], [6.417, 6.858, 24.932], [9.918, 6.86, 24.931], [4.674, 9.263, 22.92], [4.665, 4.012, 22.924], [2.918, 0.174, 23.405], [2.226, 3.853, 15.676], [0.966, 2.036, 19.146], [1.167, 1.287, 23.122], [3.102, 6.431, 19.202], [4.67, 8.008, 24.504], [9.85, 7.763, 21.143], [2.918, 9.301, 24.874], [8.168, 2.758, 24.501], [4.73, 9.1, 20.799], [8.123, 4.813, 19.612], [8.168, 4.016, 22.919], [6.423, 1.607, 24.929], [8.167, 8.009, 24.506], [9.917, 4.052, 24.876], [6.42, 0.172, 23.404], [2.916, 5.157, 21.094], [4.933, 5.136, 19.229], [9.836, 6.254, 19.66], [8.234, 8.962, 20.783], [10.021, 3.646, 16.812], [1.168, 2.76, 24.509], [3.06, 10.416, 21.339], [2.919, 5.422, 23.409], [9.913, 9.301, 24.877], [6.977, 2.628, 20.788], [9.933, 5.072, 21.379], [4.744, 4.129, 16.699], [5.156, 8.016, 17.013], [4.41, 9.574, 16.437], [0.266, 8.186, 15.866], [4.417, 1.676, 15.325], [10.206, 6.322, 17.563], [0.415, 4.017, 13.535], [9.654, 0.193, 13.86], [1.568, 10.146, 19.314], [0.678, 7.762, 17.37], [8.239, 3.715, 21.005], [4.769, 6.602, 16.255], [3.041, 1.708, 17.567], [6.766, 8.145, 16.788], [1.526, 3.015, 14.417], [4.413, 0.84, 16.693], [10.282, 8.795, 18.523], [2.774, 4.701, 18.089], [8.592, 6.622, 15.741], [5.882, 1.382, 17.395], [4.704, 10.378, 19.237], [8.952, 5.944, 13.524], [7.319, 4.255, 16.699], [8.432, 3.016, 16.885], [0.518, 4.496, 19.199]]}, "structure_after_r2SCAN": {"cell_angstrom": [10.5, 10.5, 30.0], "elements": "O O O O O O O O O O Si O O Si O Si O Si Si Si O O Si O Si Si O O O O O O O O O Si Si Si Si O O O O Si Si Si Si O O O O O O Si O Si Si Si O Si Si O O O Si O O O O O O O O O Hf O O Hf O O O O Hf Hf O Hf Hf O O O O O O O Hf Hf Hf O O O Hf O O O O Hf O O O O O Hf Hf O O O O Hf O O O Hf Hf O O Hf Hf O O O Hf O Hf O O Hf Hf O Hf O Hf O O O Sr V O O O O O O O V V O O O V V O O Sr O O O O V O", "tags": "1111110101100110011011001100011111101000000011001010110101000101010000002122121222221111211211111221122111122212122222112121221122222111112122111111111111111111111111111", "positions_angstrom": [[10.07, 0.245, 16.743], [4.109, 6.682, 12.674], [9.592, 10.206, 11.043], [8.381, 2.047, 18.285], [10.091, 4.841, 10.964], [2.053, 5.062, 11.877], [4.453, 9.65, 6.829], [0.784, 1.662, 15.11], [8.537, 1.467, 6.38], [8.495, 6.855, 10.911], [3.631, 5.392, 11.787], [7.376, 3.233, 5.067], [0.946, 4.693, 7.069], [3.984, 2.494, 12.233], [5.767, 10.476, 10.559], [6.876, 3.673, 8.991], [5.668, 2.308, 6.592], [5.896, 0.083, 12.161], [1.737, 2.006, 10.278], [7.638, 4.477, 6.108], [7.594, 4.613, 10.063], [6.952, 2.118, 9.5], [7.037, 1.801, 5.852], [3.736, 7.984, 8.888], [0.675, 4.202, 11.92], [10.397, 10.296, 9.632], [4.227, 7.091, 6.481], [0.634, 2.072, 6.661], [2.06, 8.692, 6.962], [8.88, 8.472, 12.885], [4.453, 4.048, 12.237], [3.942, 5.728, 10.241], [7.454, 0.184, 12.554], [0.801, 2.654, 11.429], [1.352, 0.46, 9.999], [10.15, 5.696, 7.093], [8.315, 6.987, 12.546], [1.544, 3.213, 7.398], [5.978, 0.838, 9.24], [6.539, 0.26, 5.476], [0.088, 8.867, 8.795], [5.784, 6.479, 8.458], [7.687, 3.846, 7.606], [4.573, 2.698, 7.718], [5.374, 7.686, 12.358], [4.755, 6.959, 9.592], [0.469, 8.68, 7.213], [9.09, 5.178, 5.968], [5.562, 7.703, 10.752], [5.279, 3.87, 8.633], [5.197, 9.251, 12.8], [10.352, 9.984, 6.437], [3.252, 2.119, 10.848], [8.934, 10.022, 12.543], [9.738, 0.863, 8.567], [9.831, 0.852, 15.278], [5.798, 6.813, 6.85], [8.935, 5.545, 10.09], [4.536, 1.378, 8.674], [9.944, 0.983, 6.967], [3.575, 8.362, 7.299], [6.716, 7.067, 12.977], [6.461, 5.6, 6.022], [2.81, 2.39, 13.373], [6.073, 9.755, 6.692], [5.162, 1.47, 12.576], [9.519, 5.755, 8.586], [6.605, 8.215, 6.54], [3.15, 3.108, 7.058], [6.627, 10.364, 8.108], [1.504, 2.949, 8.986], [10.481, 7.232, 6.696], [4.787, 1.131, 23.061], [2.501, 7.407, 17.526], [1.285, 7.852, 24.451], [1.282, 9.106, 22.868], [6.487, 7.735, 21.056], [6.533, 5.267, 23.35], [4.907, 2.244, 19.558], [1.287, 6.38, 23.063], [6.533, 3.892, 24.821], [8.281, 9.108, 22.868], [10.034, 5.269, 23.351], [4.786, 2.6, 24.452], [8.233, 7.274, 19.261], [1.052, 3.446, 20.806], [1.442, 3.337, 17.626], [6.429, 4.956, 21.315], [8.284, 6.383, 23.06], [8.562, 1.88, 15.405], [1.317, 6.849, 19.713], [1.287, 3.854, 22.871], [5.09, 7.537, 18.807], [6.54, 10.333, 21.162], [10.195, 0.198, 18.781], [1.29, 8.663, 20.739], [3.094, 0.991, 19.586], [3.036, 1.453, 24.878], [3.034, 3.894, 24.829], [2.848, 2.502, 20.922], [6.582, 0.993, 19.334], [10.03, 1.454, 24.878], [3.036, 6.704, 24.878], [8.203, 10.175, 19.184], [10.106, 10.16, 20.986], [6.609, 6.221, 19.754], [9.682, 2.517, 20.877], [6.534, 9.144, 24.826], [8.285, 1.136, 23.052], [4.784, 6.382, 23.059], [3.271, 7.769, 20.706], [10.032, 0.018, 23.351], [4.615, 3.782, 20.769], [6.533, 6.701, 24.878], [10.034, 6.704, 24.877], [4.79, 9.107, 22.866], [4.781, 3.855, 22.87], [3.034, 0.018, 23.351], [2.296, 3.793, 15.662], [1.083, 1.924, 19.081], [1.283, 1.13, 23.068], [3.2, 6.331, 19.131], [4.786, 7.852, 24.45], [9.958, 7.654, 21.095], [3.035, 9.145, 24.82], [8.284, 2.602, 24.447], [4.842, 8.98, 20.737], [8.238, 4.7, 19.572], [8.284, 3.86, 22.865], [6.539, 1.451, 24.875], [8.283, 7.852, 24.452], [10.033, 3.895, 24.822], [6.537, 0.015, 23.35], [2.998, 5.015, 21.032], [5.039, 5.032, 19.185], [9.943, 6.149, 19.618], [8.336, 8.842, 20.727], [10.102, 3.599, 16.743], [1.284, 2.604, 24.455], [3.184, 10.28, 21.276], [3.035, 5.266, 23.355], [10.029, 9.145, 24.823], [7.108, 2.495, 20.731], [10.048, 4.951, 21.326], [4.869, 3.956, 16.777], [5.269, 7.888, 16.974], [4.512, 9.431, 16.385], [0.351, 8.099, 15.811], [4.51, 1.519, 15.258], [10.295, 6.236, 17.52], [0.462, 3.993, 13.547], [9.734, 0.151, 13.821], [1.68, 10.026, 19.267], [0.763, 7.668, 17.312], [8.364, 3.584, 20.958], [4.86, 6.447, 16.278], [3.171, 1.574, 17.508], [6.877, 8.012, 16.718], [1.582, 2.978, 14.4], [4.525, 0.706, 16.637], [10.38, 8.693, 18.481], [2.863, 4.563, 18.083], [8.655, 6.459, 15.716], [5.995, 1.286, 17.332], [4.817, 10.267, 19.172], [8.984, 5.914, 13.463], [7.404, 4.182, 16.658], [8.525, 2.946, 16.84], [0.586, 4.382, 19.142]]}, "run_times": ["melt and quench of 2 cells with the learned potential PET-MAD, 64 runs (169 atoms): 2,301 to 7,429 s each on 4 vCPUs (AMD EPYC, Intel Xeon).", "r²SCAN relaxation, 128 runs (169 atoms): 111 to 795 s each on 16 vCPUs (AMD EPYC, Intel Xeon).", "HSE06 single point, 4 runs (169 atoms): 723 to 1,147 s each on 16 vCPUs (AMD EPYC, Intel Xeon)."]}